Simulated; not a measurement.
{"formula": "Ta2MnRh", "space_group": "P4/mmm", "property": "relaxed structure and formation energy", "method": {"name": "r²SCAN", "program": "dft", "known_error": "On magnetic metals in our tests, it missed measured formation enthalpies by 0.08 eV per atom and volumes by 2% on average. Its competing phases and elements may have used any of our builds. Put on one zero, their energies agreed within 0.13 meV per atom in nine of ten, but about one magnetic run in fifty ended in another state."}, "notes": ["A learned potential took the relaxation's first steps, and DFT finished it. No distortion of lower symmetry was looked for, except any that an order of spins or orbitals brings, so the crystal may be unstable against one.", "The values with spin–orbit coupling rest on a further run, with no atom moved and the spins started along c. All the others leave it out.", "The hull is built from a list of measured and predicted phases of these elements, in the same method. Most of those were relaxed by a learned potential and then loosely by DFT, which in a few left the potential's cell as it was.", "In our tests the cohesive energies of 22 transition metals missed by 0.4 eV per atom on average, and a compound carries its elements' errors in proportion.", "The states at the Fermi level are averaged over about 0.1 eV.", "The formation energy is relative to bcc Ta, antiferromagnetic δ-Mn (lower in r²SCAN than its usual form) and fcc Rh.", "Our list of phases has no other structure of this formula, so none was compared.", "r²SCAN can give a metal moments that are too large, or that the real one lacks, and can choose the wrong order."], "structure": {"cell": {"a": 2.878, "c": 7.613}, "sites": [["Ta", "2g", 0, 0, 0.2518], ["Mn", "1c", 0.5, 0.5, 0], ["Rh", "1d", 0.5, 0.5, 0.5]], "relaxed_in": "r²SCAN", "before_relaxation": {"source": "a calculated one from the Alexandria database", "space_group": "P4/mmm", "cell": {"a": 3.003, "c": 6.771}, "sites": [["Ta", "2g", 0, 0, 0.2285], ["Mn", "1c", 0.5, 0.5, 0], ["Rh", "1d", 0.5, 0.5, 0.5]]}}, "values": {"formation_energy_eV_per_atom": -0.225, "energy_above_hull_meV_per_atom": 129, "cohesive_energy_eV_per_atom": 6.37, "band_gap_eV": 0.0, "states_at_fermi_level_per_eV_per_atom": 0.64, "unenhanced_sommerfeld_coefficient_mJ_per_K2_per_mol_of_atoms": 1.5, "density_g_per_cm3": 13.68, "volume_Å3_per_atom": 15.77, "magnetic_order": "ferromagnetic", "kind_of_order_is_decided_in_this_method": true, "net_moment_μB_per_formula_unit": 2.59, "formation_energy_with_spin_orbit_eV_per_atom": -0.229, "band_gap_with_spin_orbit_eV": 0.0, "states_at_fermi_level_with_spin_orbit_per_eV_per_atom": 0.62, "dimensions_of_bonding": 3, "is_polar": false, "nearest_neighbours_Å": {"Ta–Rh": 2.78, "Ta–Mn": 2.8}, "neighbours": {"Ta": "4 Rh at 2.78 Å, 4 Mn at 2.80 Å and 4 Ta at 2.88 Å [cuboctahedron]", "Mn": "8 Ta at 2.80 Å and 4 Mn at 2.88 Å [cuboctahedron]", "Rh": "8 Ta at 2.78 Å and 4 Rh at 2.88 Å [cuboctahedron]"}, "shortest_distances_of_other_pairs_Å": {"Mn–Rh": 3.81}, "lowest_mixture_of_other_formulas": [{"formula": "Ta3Rh", "space_group": "Pm-3n", "share_of_atoms": 0.667, "formation_energy_eV_per_atom": -0.364, "structure_is_by_analogy": true}, {"formula": "Mn3Rh", "space_group": "Pm-3m", "share_of_atoms": 0.333, "formation_energy_eV_per_atom": -0.331, "structure_is_from": "the Materials Project"}], "energy_above_that_mixture_meV_per_atom": 129}, "run_times": {"relaxation_and_ground_state": ["The learned potential PET-OMat, first guess at the structure, which DFT may not use (4 atoms): 9 s on 4 vCPUs (AMD EPYC).", "r²SCAN single point, 29 runs: from 4 s (4 atoms, 144 k-points, spin-polarised) to 70 s (8 atoms, 384 k-points, spin-polarised, light settings) on 4 vCPUs, summing to 7.5 min.", "r²SCAN single point (16 atoms, 250 k-points, spin-polarised, light settings): 49 s on 16 vCPUs (Intel Xeon).", "r²SCAN relaxation, 3 runs (4 atoms): from 6 s (600 k-points, 5 steps) to 14 s (588 k-points, spin-polarised, 5 steps) on 4 vCPUs, summing to 34 s.", "r²SCAN relaxation, 7 runs: from 10 s (4 atoms, 3,388 k-points, 5 steps) to 17 s (8 atoms, 400 k-points, spin-polarised, 5 steps) on 16 vCPUs, summing to 95 s.", "r²SCAN single point, 4 runs (spin-polarised, light settings): from 17 s (4 atoms, 768 k-points) to 79 s (8 atoms, 384 k-points) on 4 vCPUs, summing to 2.5 min.", "r²SCAN single point with band energies (4 atoms, 3,072 k-points, bands at 288 k-points, spin-polarised): 12 s on 16 vCPUs (AMD EPYC).", "r²SCAN single point with density of states (4 atoms, 2,250 k-points, spin-polarised): 22 s on 4 vCPUs (AMD EPYC).", "r²SCAN+SOC single point with density of states (4 atoms, 2,250 k-points): 20 s on 16 vCPUs (AMD EPYC).", "Together these used 91 vCPU-minutes."]}}